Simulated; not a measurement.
{"formula": "YSc3O6", "space_group": "P2_1/m", "property": "point defect", "of": {"defect": "Mg on Y's site"}, "method": {"name": "r²SCAN supercell at one k-point, searched from several starting structures in PBEsol, relaxed in VASP, given its energies by single points in our DFT code, corrected for its size, and set against HSE06's band edges", "program": "VASP 6.6.1 for the supercells' structures, with our DFT code for their energies, our DFT code for the band edges and the permittivity, and pydefect 0.10.1 for the correction", "known_error": "Twenty-four acceptors' levels were 0.26 eV from measured ones on average, and mostly too deep, and localised holes were up to 0.8 eV too deep; formation energies were 0.5 eV off for Schottky and Frenkel pairs, nearly all in halides, and a like calculation of neutral oxygen vacancies was 0.8 eV off. All those tests but the oxygen vacancies' had VASP's energies for the supercells, and not our DFT code's. The cells weren't relaxed again in our DFT code, which would usually change the energies only slightly. A capture's relaxation and emission peak are more sensitive to that."}, "notes": ["Charges from +1 to −1 were calculated, in a supercell of 80 atoms whose images lie 10.2 Å apart. There, at one mean-value k-point, away from Γ, VASP relaxed seven defect structures with PBEsol, and then, with r²SCAN, the best at each charge that the defect held. A relaxation stops, often at its first step in the second functional, once it is predicted to gain under 4 meV more in the first or 8 meV in the second, and that gain is counted. One that runs out of steps may have up to 50 meV left. The size correction (after Kumagai and Oba) uses a static permittivity of 18 to 22 by axis.", "The remaining notes are on the crystal's structure and ground state.", "The gap in r²SCAN is typically 20 to 30% too narrow, by our tests."], "caution": "Some of these results are doubtful; see the notes after them.", "values": {"host_band_gap_eV": 4.27, "stable_charges": [1, 0, -1], "transition_levels": [{"charges": "+1/0", "above_valence_band_eV": null, "below_conduction_band_eV": null}, {"charges": "0/-1", "above_valence_band_eV": 0.74, "below_conduction_band_eV": 3.53, "kind": "hole localised at the defect"}], "formation_energy_with_fermi_level_at_valence_band_top_eV": {"+1": null, "0": 2.09, "-1": 2.83}, "formation_energy_with_fermi_level_in_mid_gap_eV": 0.7, "growth_for_these_energies": {"favours_the_defect": "most", "chemical_potentials_from_elements_at_0_K_eV": {"Mg": -4.85, "Y": -8.04}, "in_equilibrium_with": ["the phases into which the crystal would decompose, in its place", "O₂ gas at 1000 K and 1 bar", "solid Sc₂O₃ from the Materials Project", "solid MgO from the Materials Project"]}, "unpaired_electrons": {"+1": null, "0": 1, "-1": 0}, "capture_of_a_carrier": {"charge_before": 0, "captures": "electron", "zero_phonon_line_eV": 3.53, "relaxation_energy_eV": 1.19, "mean_phonon_energy_meV": 50, "huang_rhys_factor": 23.8, "classical_barrier_to_nonradiative_capture_eV": 1.15, "emission_peak_if_radiative_eV": 2.34, "emission_width_at_300_K_eV": 0.66}}, "structure": {"cell": {"a": 8.65, "b": 3.183, "c": 8.791, "beta": 108.04}, "sites": [["Y", "2e", 0.0567, 0.25, 0.1948], ["Sc", "2e", 0.1676, 0.25, 0.5907], ["Sc", "2e", 0.4519, 0.25, 0.3308], ["Sc", "2e", 0.677, 0.25, 0.0091], ["O", "2e", 0.1179, 0.25, 0.9559], ["O", "2e", 0.3975, 0.25, 0.5584], ["O", "2e", 0.465, 0.25, 0.102], ["O", "2e", 0.7219, 0.25, 0.7703], ["O", "2e", 0.7949, 0.25, 0.2573], ["O", "2e", 0.9243, 0.25, 0.5924]], "relaxed_in": "r²SCAN", "starting_structure": "a calculated one from the Alexandria database"}, "ground_state": {"method": "r²SCAN", "program": "our DFT code", "energy_above_hull_meV_per_atom": 42, "magnetic_order": "none"}, "notes_on_the_results": {"notes": ["Aligned by the mean electrostatic potential, HSE06's valence-band top lies 0.70 eV below r²SCAN's, and its conduction-band bottom 0.37 eV above r²SCAN's, whose gap is 3.20 eV with the supercell's settings. Unless it is said below, a deep level stays put while those edges move, so its depth changes by that edge's shift.", "The formation energies and levels are from single points in our DFT code with r²SCAN, at the same k-point, on the structures that VASP relaxed: the perfect cell's and the defect's at charges of +1 and −1, and also as the trapped hole distorts it. The elements' energies are our DFT code's too, as the chemical potentials are. The structures, the spins, the orbitals that decide which states count and the relaxation that follows a capture are VASP's. So are r²SCAN's own gap and band edges above, and the energy by which the perfect crystal traps a carrier, which therefore compares only roughly with the energies here.", "The level (+1/0) isn't settled, since if the localised hole comes out too deep, it comes out too near the valence band. At the level (0/−1) the hole is localised on a single O (one with 1 Mg, 2 Sc and 2 Y neighbours). Its energy is taken from the orbital that it empties, in the distorted cell with that orbital filled, since r²SCAN would spread it out, and moves with the valence-band top from r²SCAN to HSE06.", "At a charge of −1, it has 5 O at 2.01 to 2.37 Å, where Y had 8 O at 2.31 to 2.49 Å (of which 3 O are now 2.74 to 2.93 Å away), and lies 0.4 Å off the site. At a charge of +1, it has 7 O at 2.00 to 2.43 Å, where Y had 8 O at 2.31 to 2.49 Å (of which 1 O is now 2.93 Å away), and lies 0.4 Å off the site, and one O atom has moved 0.9 Å towards the defect's site. At a charge of 0 the defect has the localised hole. 69% of its orbital is on one O. The O's bond to Mg, of 2.01 Å, lengthens by 0.84 Å, its 2 bonds to Y, of 2.31 Å, lengthen by 0.04 Å, and its 2 bonds to Sc, of 2.30 Å, lengthen by 0.03 Å. The O moves 0.26 Å relative to those neighbours.", "These energies put the crystal 42 meV per atom above its competing phases of other formulas, so it is taken as level with them, which narrows the chemical potentials' range or fixes them.", "At a charge of 0 the defect can capture an electron from the conduction-band bottom, which frees 3.53 eV. The atoms then move, by 4.2 amu^½ Å in mass-weighted distance, and give 1.19 eV to phonons, so the emission peaks at 2.34 eV. Of that relaxation, 0.34 eV is the correction for the cell's size, mostly for the ions' polarisation beyond it. The motion and its forces are only those within the cell. By the forces that set off that motion, the phonons' mean energy is 50 meV, and so the Huang–Rhys factor is 24. That makes the band 0.57 eV wide at half its height in the cold, and 0.66 eV at 300 K. The two states' parabolas cross 1.2 eV up, which is the classical barrier to capture without light. Any error in HSE06's gap passes into these energies. Stiff modes rule the phonons' mean energy, so the Huang–Rhys factor is a lower bound. In our tests in GaN, this method's emission peaks were 0.15 to 0.9 eV too low.", "By this method a hole also traps itself in the perfect crystal, by 0.32 eV, so no more than the rest of its depth binds it to the defect.", "O₂ is taken as no richer than at 1000 K and 1 bar, and all else is at 0 K. With the Fermi level less than 1.44 eV below the conduction-band bottom its energy is below zero, so it would form until it had pushed the Fermi level back.", "The charge 0 is stable by only 0.13 eV, which is within this method's error, so it may not be stable at all. This Mg has no valence electron left to give once the defect's charge is −1, so at +1 the further holes are on the host's atoms, some of which may have formed a new bond. Only the nearest neighbours are listed, so longer bonds may be left out. HSE06 often makes so wide a gap too narrow, by a few tenths of an eV or, in the widest, by over 2 eV, so levels may lie further from one edge or both than is given, and one just inside the true gap may be missed. The edges' error also passes into the formation energies of charged states, and of those with a shallow or localised carrier.", "With two or more holes, this defect may have a lower structure than the search found, since two O atoms can then bond, and not every pair was tried. So the values that this is likeliest to change aren't given, and the others are for the structures that were found."]}, "run_times": {"this_property": ["Our DFT code, r²SCAN single point, 5 runs: from 11 s (20 atoms, 48 k-points) to 53 s (80 atoms, 1 k-point, charged cell) on 4 vCPUs (Intel Xeon), summing to 3.1 min.", "Our DFT code, HSE06 single point (20 atoms, 30 k-points): 38 s on 16 vCPUs (Intel Xeon).", "Our DFT code, r²SCAN single point with band energies (20 atoms, 84 k-points, bands at 4 k-points): 5 s on 16 vCPUs (AMD EPYC).", "Our DFT code, r²SCAN single point with band energies (20 atoms, 84 k-points, bands at 14 k-points): 69 s on 4 vCPUs (Intel Xeon).", "Our DFT code, r²SCAN DFPT Γ-point phonons, permittivity and Born charges with their ground state (20 atoms, 48 k-points, further k-points of its own for the field's response): 5 s on one H100 GPU.", "pydefect, finite-size charge corrections, 16 runs: 2 to 4 s each on 4 vCPUs, summing to 48 s.", "Its runs, timed or not, include those on the perfect crystal, and any on an element, but not those behind its hull of competing phases."]}}